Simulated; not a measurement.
{"formula": "Ho5Si3C", "space_group": "P6_3/mcm", "property": "Bader charges", "method": {"name": "r²SCAN, with Bader's analysis of the density", "program": "our DFT code", "known_error": "In our tests on ten compounds of lanthanides with 4f in the core, our DFT code's charge on the lanthanide was 0.03 to 0.08 e higher than VASP's, and no other element's differed by more."}, "notes": ["Sites are numbered by element in the order of the structure's list, and are given only where an element's atoms differ by 0.05 e or more.", "A Bader charge is not an oxidation state: in a salt it's usually smaller, and in an alloy it also counts how the atoms share the space.", "Our own script averages the atoms' charges, and gives any maximum of the density on a bond between two like atoms of a non-metal or metalloid to those atoms.", "Electrons between the atoms, as in an electride, count as an atom's unless the density has a maximum there.", "The remaining notes are on the crystal's structure and ground state.", "Ho is calculated as trivalent, with its 4f electrons held in the core, so their moment and levels are left out. Its PAW file is pslibrary's, regenerated with an added f projector that was set by agreement with VASP."], "structure": {"cell": {"a": 8.374, "c": 6.401}, "sites": [["Ho", "4d", "1/3", "2/3", 0], ["Ho", "6g", 0.2215, 0, 0.25], ["Si", "6g", 0.5892, 0, 0.25], ["C", "2b", 0, 0, 0]], "relaxed_in": "r²SCAN", "starting_structure": "a calculated one from the Materials Project"}, "values": {"mean_charges_e": {"Ho": 1.54, "Si": -1.9, "C": -2.02}, "charges_of_unlike_sites_e": {"Ho1": 1.45, "Ho2": 1.61}, "mean_basin_volumes_Å3": {"Ho": 16.8, "Si": 31.2, "C": 16.6}}, "ground_state": {"method": "r²SCAN", "program": "our DFT code", "energy_above_hull_meV_per_atom": 34, "magnetic_order_without_4f_moments": "none"}, "notes_on_the_results": {"notes": ["The remaining notes are on the crystal's structure and ground state.", "In r²SCAN the crystal came out without moments, but a metal with much Ho can have a lower state with weak 5d moments, as the element has. Its formation energy, and any height above the hull, would then be slightly too high."]}, "run_times": {"this_property": ["Our DFT code, r²SCAN single point with Bader charges (18 atoms, 288 k-points): 43 s on 4 vCPUs (AMD EPYC)."]}}